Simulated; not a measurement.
{"formula": "Fe4Pt5Ga", "space_group": "P4/mmm", "property": "orbital make-up of the electronic states", "method": {"name": "r²SCAN, with Löwdin's projections of the states", "program": "our DFT code", "known_error": "In our tests on 61 crystals, our DFT code and VASP agreed within 0.05 eV on a centre and 1 point on a share nine times in ten, but another choice of orbitals often changes a share by 10 to 60% of itself, and typically moves a centre by 0.1 eV, or by 0.3 for an early metal's d and 0.7 for a metal's p."}, "notes": ["Our DFT code projects the states on free atoms' orbitals, made orthogonal by Löwdin's method, and our own script averages over energy, so counts and shares are approximate.", "A shell's centre is the mean energy of the middle 80% of its filled states, over all its element's atoms, and its marks are the means around their 10% and 90% points. Its count includes its share of the bonds, so a formally empty shell has one too.", "Energies are from the Fermi level, and states are counted down to −12 eV, or −17 for Ga 4s and Ga 4p. A shell may have gaps between its marks, so its centre is a mean and needn't be a level. Weight in a distant band can pull a mark far out, and the centre too.", "Densities of states are of both spins, and are converged to about 5%, except beside narrow peaks and in dips. Those at the Fermi level are averaged over about 0.1 eV, so beside a steep edge they take in its tail.", "The rest of the states lies in shells that aren't named, such as most elements' outer s, or in no orbital, as between the atoms. Most metals' empty p shells aren't projected on, so their neighbours' counts and shares take in part of that weight.", "These states are calculated without spin–orbit coupling, which would split Pt 5d.", "The remaining notes are on the crystal's structure and ground state.", "r²SCAN puts the magnetic metals Cr, Fe and Co too low in energy beside many of their compounds, so one that has been made can seem unstable, most of all where that element is among its competing phases.", "r²SCAN can give a metal moments that are too large, or that the real one lacks, and can choose the wrong order."], "structure": {"cell": {"a": 2.758, "c": 18.483}, "sites": [["Fe", "2g", 0, 0, 0.0998], ["Fe", "2g", 0, 0, 0.2989], ["Pt", "1c", 0.5, 0.5, 0], ["Pt", "2h", 0.5, 0.5, 0.1996], ["Pt", "2h", 0.5, 0.5, 0.4016], ["Ga", "1b", 0, 0, 0.5]], "relaxed_in": "r²SCAN", "starting_structure": "a calculated one from the Alexandria database"}, "values": {"filled_shells": {"Fe 3d": {"electrons_per_atom": 6.5, "centre_eV": -3.35, "lower_mark_eV": -5.6, "upper_mark_eV": -0.7}, "Pt 5d": {"electrons_per_atom": 9.0, "centre_eV": -3.93, "lower_mark_eV": -6.2, "upper_mark_eV": -1.6}, "Ga 4s": {"electrons_per_atom": 1.0, "centre_eV": -8.34, "lower_mark_eV": -11.7, "upper_mark_eV": -2.6}, "Ga 4p": {"electrons_per_atom": 2.3, "centre_eV": -5.48, "lower_mark_eV": -9.9, "upper_mark_eV": -1.2}}, "states_at_the_fermi_level_per_eV_per_atom": 0.51, "mean_states_per_eV_per_atom_in_ranges_from_the_fermi_level": {"−1.5 to 0 eV": 0.69, "−0.3 to 0 eV": 0.58, "0 to 0.3 eV": 0.45, "0 to 1.5 eV": 0.76}, "shares_at_the_fermi_level_percent": {"Fe 3d": 61, "Pt 5d": 19, "Ga 4p": 3, "the rest": 16}, "states_at_the_fermi_level_per_eV_per_atom_of_its_element": {"Fe 3d": 0.78, "Pt 5d": 0.19, "Ga 4s": 0.022, "Ga 4p": 0.15}}, "ground_state": {"method": "r²SCAN", "program": "our DFT code", "energy_above_hull_meV_per_atom": 30, "magnetic_order": "antiferromagnetic"}, "notes_on_the_results": {"notes": ["Within 1.5 eV of the Fermi level the density of states, per eV and atom and averaged over about 0.1 eV, is highest (1.12) at +1.40 eV. Within 1.5 eV of the Fermi level it is lowest (0.40) at +0.35 eV."]}, "run_times": {"this_property": ["Our DFT code, r²SCAN single point with density of states (20 atoms, 507 k-points, 1,728-point k-mesh for the density of states, spin-polarised): 94 s on 16 vCPUs (AMD EPYC)."]}}